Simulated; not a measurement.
{"formula": "La5NiFe4O15", "space_group": "C2/m", "property": "magnetic ground state among collinear orders", "method": {"name": "r²SCAN+U (U = 2.4 eV on Ni and 2.5 eV on Fe)", "program": "dft", "known_error": "On oxides and halides with a U in our tests, it told rightly whether a magnet has a net moment or is an antiferromagnet in 158 of 184, missed measured ordered moments by 0.3 μB on average, and gave an order to 10 of 11 that really have none. Its competing phases and elements may have used any of our builds. Put on one zero, their energies agreed within 0.13 meV per atom in nine of ten, but about one magnetic run in fifty ended in another state."}, "notes": ["The moments are spins alone, and a site's is that within a sphere whose radius is about 0.4 of its atom's shortest bond.", "A label such as Fe1 counts that element's sites, in the structure's order.", "The polarisation is averaged over about 0.1 eV."], "caution": "Some of these results are doubtful; see the notes after them.", "structure": {"cell": {"a": 9.605, "b": 5.512, "c": 22.9, "beta": 97.54}, "sites": [["La", "4i", 0.0459, 0, 0.1473], ["La", "4i", 0.153, 0, 0.4517], ["La", "4i", 0.2485, 0, 0.7517], ["La", "4i", 0.3527, 0, 0.0522], ["La", "4i", 0.4471, 0, 0.3473], ["Ni", "4i", 0.2982, 0, 0.9012], ["Fe", "2a", 0, 0, 0], ["Fe", "2d", 0, 0.5, 0.5], ["Fe", "4i", 0.1001, 0, 0.2992], ["Fe", "4i", 0.2001, 0, 0.601], ["Fe", "4i", 0.3989, 0, 0.1984], ["O", "4i", 0.0159, 0, 0.634], ["O", "4i", 0.1733, 0, 0.9668], ["O", "4i", 0.2164, 0, 0.2321], ["O", "4i", 0.3831, 0, 0.567], ["O", "4i", 0.42, 0, 0.837], ["O", "8j", 0.0267, 0.2501, 0.7426], ["O", "8j", 0.0746, 0.2456, 0.0553], ["O", "8j", 0.1272, 0.2498, 0.5413], ["O", "8j", 0.1736, 0.2493, 0.8606], ["O", "8j", 0.2276, 0.2508, 0.3395]], "relaxed_in": "r²SCAN+U (U = 2.4 eV on Ni and 2.5 eV on Fe)", "starting_structure": "a calculated one from the Materials Project"}, "values": {"magnetic_order": "ferrimagnetic", "kind_of_order_is_decided_in_this_method": false, "net_moment_μB_per_formula_unit": 1.0, "magnetisation_T": 0.039, "site_moments_μB": {"Ni": 1.43, "Fe1": 3.41, "Fe2": 3.91, "Fe3": 3.91, "Fe4": -3.91, "Fe5": -3.91, "O5": -0.08, "O9": -0.07}, "spin_polarisation_at_fermi_level_percent": 85, "whole_band_gap_of_the_insulating_spin_eV": 1.68, "list_of_orders": [{"order": "spins opposed in none of the Fe5–Ni pairs at 3.90 Å, none of the Fe1–Ni pairs at 3.92 Å, all of the Fe3–Fe4 pairs at 3.93 Å and all of the Fe3–Fe5 pairs at 3.94 Å", "energy_meV_per_magnetic_atom": -120}, {"order": "the ground state's order (spins opposed in all of the Fe5–Ni pairs at 3.90 Å, none of the Fe1–Ni pairs at 3.92 Å, all of the Fe3–Fe4 pairs at 3.93 Å and all of the Fe3–Fe5 pairs at 3.94 Å)", "energy_meV_per_magnetic_atom": -106}, {"order": "spins opposed in none of the Fe5–Ni pairs at 3.90 Å, half of the Fe1–Ni pairs at 3.92 Å, all of the Fe3–Fe4 pairs at 3.93 Å and half of the Fe3–Fe5 pairs at 3.94 Å", "energy_meV_per_magnetic_atom": -101}, {"order": "spins opposed in all of the Fe5–Ni pairs at 3.90 Å, all of the Fe1–Ni pairs at 3.92 Å, all of the Fe3–Fe4 pairs at 3.93 Å and all of the Fe3–Fe5 pairs at 3.94 Å", "energy_meV_per_magnetic_atom": -43}, {"order": "parallel spins", "energy_meV_per_magnetic_atom": 0}, {"order": "Fe opposed to Ni (spins opposed in all of the Fe5–Ni pairs at 3.90 Å, all of the Fe1–Ni pairs at 3.92 Å, none of the Fe3–Fe4 pairs at 3.93 Å and none of the Fe3–Fe5 pairs at 3.94 Å)", "energy_meV_per_magnetic_atom": 49}]}, "ground_state": {"method": "r²SCAN+U", "program": "dft", "energy_above_hull_meV_per_atom": 10}, "notes_on_the_results": {"notes": ["By their coarse meshes of k-points, the list's energies can be several meV off.", "The magnetic order is undecided, since the lowest states are too close to rank with confidence. One of them has a net moment of 6.0 μB per formula unit, and the values are for another. Spins are parallel out to 3.88 Å, and opposed in all of the Fe5–Ni pairs at 3.90 Å and in all of the Fe3–Fe5 pairs at 3.91 Å. The pairs that O bridges at over 140° are Fe–O–Ni at 3.88 Å (156°), all parallel; Fe–O–Ni at 3.91 Å (157 to 163°), 3/5 opposed; and Fe–O–Fe at 3.92 Å (153 to 160°), all opposed.", "This is the lowest state found from 81 collinear starts. The list's distances and energies, per Ni or Fe atom, are from rougher runs with fewer k-points, on the structure relaxed from parallel spins. With the two compared states relaxed and with the full k-points, this state lies 134 meV per Ni or Fe atom below parallel spins. The list leaves out further states, from −101 up.", "The electrons with a U may settle in several states, and this is the lowest that a search found in this cell.", "It is a half-metal, with its gap in the minority spin. The polarisation's average reaches an edge of that gap, so the polarisation isn't a half-metal's 100% in the other spin, and the crystal may only be near one.", "The crystal comes out as a metal with its U, which suits insulators: a U favours moments, and an order of charges or orbitals that would open a gap can be missed."]}}